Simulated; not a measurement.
{"formula": "BiSb3Se6", "space_group": "P2_1/m", "property": "doping limits", "method": {"name": "r²SCAN+rVV10 supercells of the charged native defects, at one k-point, corrected for their size, and set against HSE06's band edges", "program": "VASP 6.6.1, with our DFT code for the band edges and the permittivity, and pydefect 0.10.1 for the correction", "known_error": "Where two crystals' limits differed by 0.75 eV or more, the one with the lower value had reached the higher measured carrier density in 26 of 26 p-type pairs, mostly against three oxides, and 36 of 47 n-type ones, and in wide gaps the limits can be too hopeful by 0.7 eV or more."}, "notes": ["A limit is the Fermi level at which the first of these native defects costs nothing, and says nothing of whether a dopant dissolves or is shallow.", "The remaining notes are on the crystal's structure and ground state.", "The ground state's band edges weren't searched for again with spin–orbit coupling, so its gap with that may be too wide. The ground state's two gaps alone don't show whether spin–orbit coupling has inverted the bands.", "Without spin–orbit coupling, the gap in r²SCAN+rVV10 of a compound of Pb, Bi or Po can be far wider than the real one, as it is in PbTe and Bi₂Te₃.", "With spin–orbit coupling a gap in r²SCAN+rVV10 is usually too narrow, unless the bands are inverted, so it needn't be nearer the real one than the gap without."], "caution": "Some of these results are doubtful; see the notes after them.", "values": {"host_band_gap_eV": 0.83, "p_type_limit_above_valence_band_eV": -0.14, "n_type_limit_below_conduction_band_eV": 0.2, "growth_for_these_limits": "the best for each doping"}, "structure": {"cell": {"a": 11.912, "b": 4.034, "c": 12.282, "beta": 105.68}, "sites": [["Bi", "2e", 0.1757, 0.25, 0.4963], ["Sb", "2e", 0.3521, 0.25, 0.9323], ["Sb", "2e", 0.5865, 0.25, 0.6448], ["Sb", "2e", 0.9426, 0.25, 0.1678], ["Se", "2e", 0.1313, 0.25, 0.9836], ["Se", "2e", 0.2521, 0.25, 0.2946], ["Se", "2e", 0.5859, 0.25, 0.9066], ["Se", "2e", 0.6128, 0.25, 0.4397], ["Se", "2e", 0.7589, 0.25, 0.2428], ["Se", "2e", 0.975, 0.25, 0.6204]], "relaxed_in": "r²SCAN+rVV10", "starting_structure": "a calculated one from the Alexandria database"}, "ground_state": {"method": "r²SCAN+rVV10", "program": "our DFT code", "energy_above_hull_meV_per_atom": 23, "magnetic_order": "none"}, "notes_on_the_results": {"notes": ["The limits are from vacancies of Bi, Sb and Se; interstitial Bi, Sb and Se; the antisites Se on Bi, Se on Sb, Bi on Sb, Sb on Bi, Bi on Se and Sb on Se. Of the sites of Se, only three were calculated. Net charges are in brackets, with any spin. With its electrons paired, each is taken at its usual charges. Unpaired electrons are tried where one of those states has a level for them. A listed state needn't be the defect's stable one anywhere in the gap, and at a high charge may include carriers that the host traps beside it. The supercell has 60 atoms, and its images lie 11.9 Å apart. There, at one mean-value k-point, away from Γ, VASP relaxed 42 defect structures with PBEsol, and then, with r²SCAN+rVV10, each defect's best at each charge that it held. A relaxation stops, often at its first step in the second functional, once it is predicted to gain under 4 meV more in the first or 8 meV in the second, and that gain is counted. One that runs out of steps may have up to 50 meV left. The size correction (after Kumagai and Oba) uses a static permittivity of 31 to 135 by axis.", "Aligned by the mean electrostatic potential, HSE06's valence-band top lies 0.16 eV below r²SCAN+rVV10's, and its conduction-band bottom 0.12 eV above r²SCAN+rVV10's, whose gap is 0.55 eV with the supercell's settings. These values leave out spin–orbit coupling, which narrows the ground state's gap by 0.24 eV. The chemical potentials are bounded by the crystal's competing phases, calculated in our DFT code with r²SCAN+rVV10 at 0 K. Any lower form of its own formula is ignored. These energies put the crystal 23 meV per atom above its competing phases of other formulas, which is within the functional's error, so it is taken as level with them, which narrows the chemical potentials' range or fixes them.", "p-type limit: −0.14 eV, counted from the valence-band top into the gap, and so inside the band. Only with the Fermi level there would interstitial Sb (3+) cost nothing. By HSE06's edges that is too near the edge to tell whether p-type doping is hindered. This is with chemical potentials, counted from the elements at 0 K, of −1.10 eV for Bi, −0.72 eV for Sb and 0.00 eV for Se, in equilibrium with elemental Se, solid Bi₂Se₃ from the Materials Project and solid Sb₂Se₃ from the Materials Project.", "In that growth, with the Fermi level at the valence-band top, the formation energies, in the order in which the donors would pin it, are 0.42 eV for interstitial Sb (3+), 0.62 eV for interstitial Bi (3+), 0.49 eV for the Se vacancy (2+), 0.61 eV for Se on Sb (+), 0.78 eV for Se on Bi (+) and 1.30 eV for the Se vacancy (+, spin 1/2). Interstitial Sb (3+) has 5 Se at 2.61 to 2.95 Å.", "n-type limit: 0.20 eV, counted from the conduction-band bottom into the gap. With the Fermi level there, the Bi vacancy (3−) costs nothing. By HSE06's edges that is too near the edge to tell whether n-type doping is hindered. This is with chemical potentials, counted from the elements at 0 K, of −0.37 eV for Bi, 0.00 eV for Sb and −0.48 eV for Se, in equilibrium with elemental Sb, solid Bi₂Se₃ from the Materials Project and solid Sb₂Se₃ from the Materials Project.", "In that growth, with the Fermi level at the conduction-band bottom, the formation energies, in the order in which the acceptors would pin it, are −0.61 eV for the Bi vacancy (3−), −0.41 eV for the Sb vacancy (3−), 0.14 eV for Sb on Se (−), 0.88 eV for the Se vacancy (2−), 0.66 eV for Bi on Se (−), 1.44 eV for interstitial Se (2−), 1.19 eV for the Se vacancy (−, spin 1/2) and 1.90 eV for interstitial Se (−, spin 1/2). Around the Bi vacancy (3−), its 6 nearest Se (at first 2.82 to 3.16 Å away) move by up to 0.2 Å outwards and 0.2 Å inwards.", "Interstitial Bi (5+), interstitial Bi (4+), interstitial Sb (5+), interstitial Sb (4+), Bi on Sb (2+), Bi on Sb (+), Sb on Bi (2+) and Sb on Bi (+) are left out, since each doesn't hold that charge here, and takes electrons from the valence band or from distant atoms. Whether a defect holds a charge was tested only in PBEsol or r²SCAN, so a state that is left out might be held with the Fermi level between r²SCAN's band edge and HSE06's. The p-type limit lies beyond r²SCAN's own band edge, so such a state could pin the Fermi level sooner. A hole or an electron in a wide orbital that is made of a band's own states is taken to move with that band's edge from r²SCAN to HSE06. The formation energies above include that change, which is 0.12 eV for the Se vacancy (+, spin 1/2)."]}, "run_times": {"this_property": ["Our DFT code, r²SCAN single point, 2 runs (20 atoms): 9 s (18 k-points) and 41 s (72 k-points) on 4 vCPUs.", "Our DFT code, r²SCAN single point with band energies, 2 runs (20 atoms, 48 k-points): 61 s (bands at 26 k-points) and 90 s (bands at 101 k-points) on 4 vCPUs (Intel Xeon 6975P-C).", "Our DFT code, r²SCAN single point with band energies (20 atoms, 48 k-points, bands at 53 k-points): 3 s on one H100 GPU.", "Our DFT code, HSE06 single point with band energies (20 atoms, 36 k-points, bands at 7 k-points): 2.4 h on 32 vCPUs (Intel Xeon).", "Our DFT code, r²SCAN single point with band energies (20 atoms, 36 k-points, bands at 4 k-points): 65 s on 4 vCPUs (Intel Xeon).", "Our DFT code, r²SCAN DFPT Γ-point phonons, permittivity and Born charges with their ground state (20 atoms, 48 k-points, 144-point k-mesh for the density and further k-points of its own for the field's response): 6.9 min on 16 vCPUs (AMD EPYC).", "Our DFT code, r²SCAN DFPT Γ-point phonons with their ground state (20 atoms, 180 k-points): 5.4 min on 16 vCPUs (AMD EPYC).", "pydefect, finite-size charge corrections, 56 runs: 1 to 4 s each on 4 vCPUs, summing to 2.1 min.", "Its runs, timed or not, include those on the perfect crystal, and any on an element, but not those behind its hull of competing phases."]}}